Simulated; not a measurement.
{"formula": "LaInBr4", "space_group": "R-3m", "property": "orbital make-up of the electronic states", "method": {"name": "r²SCAN+rVV10, with Löwdin's projections of the states", "program": "our DFT code", "known_error": "In our tests on 61 crystals, our DFT code and VASP agreed within 0.05 eV on a centre and 1 point on a share nine times in ten, but another choice of orbitals often changes a share by 10 to 60% of itself, and typically moves a centre by 0.1 eV, or by 0.3 for an early metal's d and 0.7 for a metal's p."}, "notes": ["Our DFT code projects the states on free atoms' orbitals, made orthogonal by Löwdin's method, and our own script averages over energy, so counts and shares are approximate.", "A shell's centre is the mean energy of the middle 80% of its filled states, over all its element's atoms, and its marks are the means around their 10% and 90% points. Its count includes its share of the bonds, so a formally empty shell has one too.", "Energies are from the valence-band top, and states are counted down to −12 eV, or −17 for La 5d, In 5s, In 5p and Br 4p. A shell may have gaps between its marks, so its centre is a mean and needn't be a level. Weight in a distant band can pull a mark far out, and the centre too.", "The shares of the highest filled and the lowest empty state are means over any states that are degenerate with them. Those within 0.3 eV can differ, since a flatter band nearby can outweigh that state.", "The rest of the states lies in shells that aren't named, such as most elements' outer s, or in no orbital, as between the atoms. Most metals' empty p shells aren't projected on, so their neighbours' counts and shares take in part of that weight.", "The d shell of La is wide enough to take in part of the neighbours' states, so its weight in the filled states can be too high.", "The f shell of La is empty in the free atom, so its count is mixed in from other states, and its weight in the filled states depends much on the projection.", "r²SCAN puts the empty f levels of La too low, so their share of the lowest empty states can be too high.", "These states are calculated without spin–orbit coupling, which would split Br 4p and In 5p.", "The remaining notes are on the crystal's structure and ground state.", "The gap of a halide in r²SCAN+rVV10 is typically 25 to 35% too narrow, by our tests."], "caution": "The crystal's structure or ground state is in some doubt; see the notes after the results.", "structure": {"cell": {"a": 5.285, "c": 25.46}, "sites": [["La", "3a", 0, 0, 0], ["In", "3b", 0, 0, 0.5], ["Br", "6c", 0, 0, 0.1147], ["Br", "6c", 0, 0, 0.3638]], "relaxed_in": "r²SCAN+rVV10", "starting_structure": "a calculated one from the Alexandria database"}, "values": {"filled_shells": {"La 5d": {"electrons_per_atom": 1.6, "centre_eV": null, "lower_mark_eV": null, "upper_mark_eV": -1.4}, "La 4f": {"electrons_per_atom": 0.2, "centre_eV": -1.89, "lower_mark_eV": -3.4, "upper_mark_eV": -0.6}, "In 5s": {"electrons_per_atom": 2.0, "centre_eV": -1.98, "lower_mark_eV": -4.3, "upper_mark_eV": -0.1}, "In 5p": {"electrons_per_atom": 0.8, "centre_eV": null, "lower_mark_eV": null, "upper_mark_eV": -1.9}, "Br 4p": {"electrons_per_atom": 5.4, "centre_eV": -2.45, "lower_mark_eV": -3.9, "upper_mark_eV": -1.3}}, "shares_within_0.3_eV_of_the_valence_band_top_percent": {"In 5s": 48, "Br 4p": 45, "La 5d": 4, "La 4f": 1, "the rest": 1}, "shares_within_0.3_eV_of_the_conduction_band_bottom_percent": {"La 4f": 97, "La 5d": 1, "Br 4p": 1, "the rest": 1}, "shares_of_the_highest_filled_state_percent": {"In 5s": 49, "Br 4p": 46, "La 5d": 3, "La 4f": 1, "the rest": 1}, "shares_of_the_lowest_empty_state_percent": {"La 4f": 99, "the rest": 1}}, "ground_state": {"method": "r²SCAN+rVV10", "program": "our DFT code", "energy_above_hull_meV_per_atom": 78, "magnetic_order": "none"}, "notes_on_the_results": {"notes": ["Part of La 5d lies far down, among the s bands, which pull its lower mark down to −13.6 eV, and can pull its centre too, which comes out at −3.99 eV, so neither is given as a value.", "Part of In 5p lies far down, among the s bands, which pull its lower mark down to −14.3 eV, and can pull its centre too, which comes out at −4.39 eV, so neither is given as a value.", "The remaining notes are on the crystal's structure and ground state.", "The crystal's relaxation began in space group C2/m with 6 atoms in the primitive cell, and ended within 0.03 Å of the higher symmetry of space group R-3m.", "The crystal's strongest bonds, judged by their lengths, formed layers before its relaxation, and now form a three-dimensional network."]}, "run_times": {"this_property": ["Our DFT code, r²SCAN+rVV10 single point with density of states (6 atoms, 6×6×6 k-mesh, 12×12×12 k-mesh for the density of states): 15 s on 16 vCPUs (Intel Xeon)."]}}